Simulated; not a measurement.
{"formula": "Pd9Cu2Au", "space_group": "P4/mmm", "property": "Bader charges", "method": {"name": "r²SCAN, with Bader's analysis of the density", "program": "our DFT code", "known_error": "In our tests on over 100 crystals, our DFT code's and VASP's mean charges of an element differed by 0.01 e in the median, and by about 0.3 e at most, in perchlorates, where our DFT code's match a calculation with all the electrons."}, "notes": ["Sites are numbered by element in the order of the structure's list, and are given only where an element's atoms differ by 0.05 e or more.", "A Bader charge is not an oxidation state: in a salt it's usually smaller, and in an alloy it also counts how the atoms share the space.", "Our own script averages the atoms' charges, and gives any maximum of the density on a bond between two like atoms of a non-metal or metalloid to those atoms.", "Electrons between the atoms, as in an electride, count as an atom's unless the density has a maximum there.", "The values leave out spin–orbit coupling."], "caution": "The crystal's structure or ground state is in some doubt; see the notes after the results.", "values": {"mean_charges_e": {"Pd": -0.05, "Cu": 0.32, "Au": -0.15}, "charges_of_unlike_sites_e": {"Pd1": 0.03, "Pd2": -0.1, "Pd3": -0.09, "Pd4": -0.03}, "mean_basin_volumes_Å3": {"Pd": 15.1, "Cu": 11.2, "Au": 17.0}}, "structure": {"cell": {"a": 3.887, "c": 11.604}, "sites": [["Pd", "1a", 0, 0, 0], ["Pd", "2e", 0, 0.5, 0.5], ["Pd", "2g", 0, 0, 0.3385], ["Pd", "4i", 0, 0.5, 0.1762], ["Cu", "2h", 0.5, 0.5, 0.3376], ["Au", "1c", 0.5, 0.5, 0]], "relaxed_in": "r²SCAN", "starting_structure": "a calculated one from the Alexandria database"}, "ground_state": {"method": "r²SCAN", "program": "our DFT code", "energy_above_hull_meV_per_atom": 2, "magnetic_order": "ferromagnetic", "kind_of_order_is_decided_in_this_method": false}, "notes_on_the_results": {"notes": ["The remaining notes are on the crystal's structure and ground state.", "The magnetic order is undecided, since the lowest states are too close to rank with confidence. DFT often gives a metal weak moments that the real one lacks, so this one's may not be real."]}, "run_times": {"this_property": ["Our DFT code, r²SCAN single point with Bader charges (12 atoms, 486 k-points, spin-polarised): 58 s on 16 vCPUs (AMD EPYC)."]}}